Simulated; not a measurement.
{"formula": "Ag2AsSe3", "space_group": "Imm2", "property": "relaxed structure and formation energy", "method": {"name": "r²SCAN+rVV10", "program": "dft"}, "notes": ["A learned potential took the relaxation's first steps, and DFT finished it. No distortion of lower symmetry was looked for, except any that an order of spins or orbitals brings, so the crystal may be unstable against one.", "The hull is built from a list of measured and predicted phases of these elements, in the same method. Most of those were relaxed by a learned potential and then loosely by DFT, which in a few left the potential's cell as it was.", "In our tests the cohesive energies of 22 transition metals missed by 0.4 eV per atom on average, and a compound carries its elements' errors in proportion.", "The states at the Fermi level are averaged over about 0.1 eV.", "A label such as Se1 counts that element's sites, in the structure's order.", "The formation energy is relative to fcc Ag, grey As and trigonal Se.", "Our list of phases has no other structure of this formula, so none was compared."], "values": {"formation_energy_eV_per_atom": -0.076, "energy_above_hull_meV_per_atom": 54, "cohesive_energy_eV_per_atom": 2.99, "band_gap_eV": 0.0, "states_at_fermi_level_per_eV_per_atom": 0.48, "unenhanced_sommerfeld_coefficient_mJ_per_K2_per_mol_of_atoms": 1.12, "density_g_per_cm3": 5.8, "volume_Å3_per_atom": 25.17, "magnetic_order": "none", "dimensions_of_bonding": 3, "is_polar": true, "nearest_neighbours_Å": {"As–Se": 2.37, "Ag–Se": 2.61}, "neighbours": {"Ag": "4 Se (2 at 2.61, 1 at 2.65 and 1 at 2.66 Å) [AgSe₄ tetrahedron, angles 102 to 126°]", "As": "4 Se (2 at 2.37 and 2 at 2.52 Å)", "Se1": "2 As at 2.52 Å and 2 Ag at 2.65 Å", "Se2": "1 As at 2.37 Å and 3 Ag (2 at 2.61 and 1 at 2.66 Å)"}, "shortest_distances_of_other_pairs_Å": {"Ag–Ag": 3.87}, "lowest_mixture_of_other_formulas": [{"formula": "AgAsSe2", "space_group": "R-3", "share_of_atoms": 0.444, "formation_energy_eV_per_atom": -0.141, "structure_is_by_analogy": true}, {"formula": "Ag3AsSe3", "space_group": "Pnma", "share_of_atoms": 0.389, "formation_energy_eV_per_atom": -0.136}, {"formula": "AgSe2", "space_group": "Pa-3", "share_of_atoms": 0.167, "formation_energy_eV_per_atom": -0.088, "structure_is_by_analogy": true}], "energy_above_that_mixture_meV_per_atom": 54}, "structure": {"cell": {"a": 4.642, "b": 12.039, "c": 5.404}, "sites": [["Ag", "4d", 0, 0.3393, 0], ["As", "2a", 0, 0, 0.0179], ["Se", "2b", 0, 0.5, 0.3357], ["Se", "4d", 0, 0.1577, 0.2791]], "relaxed_in": "r²SCAN+rVV10", "before_relaxation": {"source": "a calculated one from the Alexandria database", "space_group": "Imm2", "cell": {"a": 4.575, "b": 12.225, "c": 5.786}, "sites": [["Ag", "4d", 0, 0.3413, 0], ["As", "2a", 0, 0, 0.0203], ["Se", "2b", 0, 0.5, 0.3208], ["Se", "4d", 0, 0.1591, 0.2628]]}}, "notes_on_the_results": {"notes": ["Through its 4 Se, Ag shares corners with 7 Ag (Ag–Se–Ag 94 to 126°) and 5 As. Through its 4 Se, As shares corners with 10 Ag and 2 As (As–Se–As 134°).", "No lower state came from starting with parallel spins."], "on_the_method": {"known_error": "On compounds with a large volume per atom in our tests, it missed measured formation enthalpies by 0.06 eV per atom and volumes by 1.7% on average. Its competing phases and elements may have used any of our builds. Put on one zero, their energies agreed within 0.13 meV per atom in nine of ten, but about one magnetic run in fifty ended in another state."}}, "run_times": {"relaxation_and_ground_state": ["The learned potential PET-MAD, first guess at the structure, which DFT may not use (6 atoms): 12 s on 4 vCPUs (AMD EPYC).", "r²SCAN+rVV10 single point, 5 runs (6 atoms): from 9 s (240 k-points, light settings) to 21 s (576 k-points) on 4 vCPUs (AMD EPYC), summing to 82 s.", "r²SCAN+rVV10 relaxation (6 atoms, 240 k-points, 8 steps): 14 s on 16 vCPUs (AMD EPYC).", "r²SCAN+rVV10 single point with band energies (6 atoms, 320 k-points, bands at 233 k-points): 13 s on 16 vCPUs (AMD EPYC).", "Together these used 13 vCPU-minutes."]}}